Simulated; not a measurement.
{"formula": "Zr5Sn3", "space_group": "P6_3/mcm", "property": "Raman spectrum", "method": {"name": "harmonic modes at Γ, from force constants by perturbation theory in r²SCAN", "program": "The DFT code, with our own scripts for the modes and their symmetries", "known_error": "In our tests on 8 metals, half of 23 measured Raman lines were met within 2.1%, but three were 13 to 15% off."}, "notes": ["The lines' areas aren't calculated.", "The k-points can move a metal's low modes far: in our tests a denser mesh raised one by half in one metal, and made a large imaginary one real in another.", "The values leave out spin–orbit coupling."], "caution": "Some of these results are doubtful; see the notes after them.", "structure": {"cell": {"a": 8.521, "c": 5.795}, "sites": [["Zr", "4d", "1/3", "2/3", 0], ["Zr", "6g", 0.2484, 0, 0.25], ["Sn", "6g", 0.6089, 0, 0.25]], "relaxed_in": "r²SCAN", "starting_structure": "a calculated one from the Materials Project"}, "values": {"lines_allowed_by_symmetry": 10, "strongest_line_cm-1": null, "strongest_line_percent_of_area": null, "strongest_line_efficiency_1e-9_per_cm_per_sr": null, "total_efficiency_1e-9_per_cm_per_sr": null, "lines": [{"frequency_cm-1": 71, "symmetry": "E1g", "kinetic_energy_and_motion": "Sn 53%, Zr 47%"}, {"frequency_cm-1": 96, "symmetry": "E2g", "kinetic_energy_and_motion": "Sn 53%, Zr 47%"}, {"frequency_cm-1": 108, "symmetry": "A1g", "kinetic_energy_and_motion": "Zr 61%, Sn 39%"}, {"frequency_cm-1": 118, "symmetry": "E2g", "kinetic_energy_and_motion": "Zr 85%, Sn 15%"}, {"frequency_cm-1": 144, "symmetry": "E2g", "kinetic_energy_and_motion": "Sn 50%, Zr 50%"}, {"frequency_cm-1": 147, "symmetry": "E1g", "kinetic_energy_and_motion": "Zr 81%, Sn 19%"}, {"frequency_cm-1": 173, "symmetry": "A1g", "kinetic_energy_and_motion": "Sn 61%, Zr 39%"}, {"frequency_cm-1": 197, "symmetry": "E2g", "kinetic_energy_and_motion": "Zr 54%, Sn 46%"}, {"frequency_cm-1": 203, "symmetry": "E1g", "kinetic_energy_and_motion": "Zr 72%, Sn 28%"}, {"frequency_cm-1": 219, "symmetry": "E2g", "kinetic_energy_and_motion": "Zr 65%, Sn 35%"}], "optical_modes_by_where_symmetry_allows_them": {"Raman": "2A1g + 3E1g + 5E2g", "infrared": "2A2u + 4E1u", "neither Raman nor infrared": "3A2g + B1g + 3B1u + 2B2g + 2B2u + 3E2u"}}, "ground_state": {"method": "r²SCAN", "program": "dft", "energy_above_hull_meV_per_atom": 0, "magnetic_order": "none"}, "notes_on_the_results": {"notes": ["In r²SCAN the crystal has no gap, so any laser would be in resonance.", "A separate calculation of its harmonic spectrum, by frozen waves, found no imaginary mode at its own wavevectors."]}, "run_times": {"this_property": ["r²SCAN DFPT Γ-point phonons with their ground state (16 atoms, 324 k-points): 20 min on 16 vCPUs (AMD EPYC)."]}}